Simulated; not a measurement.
{"formula": "FeH3", "space_group": "Pm-3m", "property": "electric field gradients and quadrupole couplings", "method": {"name": "r²SCAN", "program": "dft", "known_error": "In our tests on 74 crystals, none a known magnet or with a U, 83 quadrupole couplings lay typically 10% from the measured ones, but small ones can be far off, and in four salts with nearly degenerate d orbitals Fe's Mössbauer splittings were mostly 1.6 to 3 times too large."}, "notes": ["The gradients are for atoms at rest. Vzz is the tensor's principal value of largest size. A coupling is the size of eQVzz/h, for the isotope's tabulated quadrupole moment Q (Stone, IAEA, INDC(NDS)-0833, 2021).", "Our tests had no ²H.", "The remaining notes are on the crystal's structure and ground state.", "r²SCAN can give a metal moments that are too large, or that the real one lacks, and can choose the wrong order."], "caution": "Some of these results are doubtful; see the notes after them.", "values": {"sites": {"Fe": {"Vzz_1e21_V_per_m2": 1.97, "asymmetry": 0.0}, "H": {"Vzz_1e21_V_per_m2": -0.4, "asymmetry": 0.03, "Vzz_axis": "along ⟨100⟩", "isotope": "2H", "quadrupole_coupling_size_MHz": 0.027, "highest_NQR_line_MHz": 0.021}}}, "structure": {"cell": {"a": 2.664}, "sites": [["Fe", "1a", 0, 0, 0], ["H", "3c", 0, 0.5, 0.5]], "relaxed_in": "r²SCAN", "starting_structure": "a calculated one from the Open Quantum Materials Database"}, "ground_state": {"method": "r²SCAN", "program": "dft", "energy_above_hull_meV_per_atom": 391, "magnetic_order": "antiferromagnetic"}, "notes_on_the_results": {"notes": ["Among the atoms of H, Vzz lies along 3 different directions.", "At Fe, a coarser mesh of k-points may change the gradient by up to a quarter, or by 0.04 × 10²¹ V/m² where it is small.", "The gradients are those of the magnetic state, whose order, uneven filling of the orbitals or slight distortion can give a site a gradient or an asymmetry that the structure's symmetry forbids. Where it makes a site's atoms differ, the largest is given. Vzz runs from −0.40 to −0.29 at H. An NQR line leaves out the hyperfine field of that order, which would split it.", "The remaining notes are on the crystal's structure and ground state.", "In its magnetic order, a distortion strains the crystal by up to 1.6%, which is averaged out in the structure that is given."]}, "run_times": {"this_property": ["r²SCAN single point with electric field gradients, 2 runs (8 atoms, spin-polarised): 11 s (4,800 k-points) and 14 s (9,900 k-points) on 16 vCPUs (AMD EPYC)."]}}